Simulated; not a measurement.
{"formula": "Na6Mn2V4O15", "space_group": "P2/c", "property": "refractive index and optical absorption", "method": {"name": "r²SCAN+U by independent particles, moved to HSE06's gap, without excitons, local fields, phonons or spin–orbit coupling", "program": "dft", "known_error": "We have no test on magnets, and in our tests on 54 other crystals with direct gaps over 1.2 eV, it missed the refractive index measured below the gap by 3% on average."}, "notes": ["In a magnet one shift for all transitions is crude, and those within an ion's own shell, which colour many such crystals, are missing.", "The onsets share the error of HSE06's gap. In our tests on 44 magnetic insulators of 3d metals, HSE06 missed the measured gap, mostly an edge of absorption, by 0.7 eV on average, and was usually too wide.", "Coordinates of k are in the reciprocal axes of the conventional cell.", "The remaining notes are on the crystal's structure and ground state.", "In our tests on oxides of divalent Mn or Ni, the gap in r²SCAN with a U was mostly too narrow, by up to 1.8 eV.", "r²SCAN+U can choose the wrong magnetic order, or give one to a crystal that really has none."], "caution": "The crystal's structure or ground state is in some doubt; see the notes after the results.", "structure": {"cell": {"a": 7.326, "b": 5.507, "c": 17.191, "beta": 90.18}, "sites": [["Na", "2e", 0, 0.2628, 0.25], ["Na", "2f", 0.5, 0.3222, 0.25], ["Na", "4g", 0.0393, 0.2277, 0.5946], ["Na", "4g", 0.5058, 0.2316, 0.9209], ["Mn", "4g", 0.2461, 0.2447, 0.4096], ["V", "4g", 0.239, 0.2295, 0.7705], ["V", "4g", 0.241, 0.2707, 0.0533], ["O", "2e", 0, 0.7507, 0.25], ["O", "4g", 0.0594, 0.2305, 0.1162], ["O", "4g", 0.2123, 0.0763, 0.9764], ["O", "4g", 0.2419, 0.5623, 1.0163], ["O", "4g", 0.2699, 0.5709, 0.3444], ["O", "4g", 0.2768, -0.0625, 0.7977], ["O", "4g", 0.3434, 0.3169, 0.6899], ["O", "4g", 0.4516, 0.2067, 0.0905]], "relaxed_in": "r²SCAN+U (U = 1.7 eV on Mn and 1 eV on V)", "starting_structure": "a calculated one from the Materials Project"}, "values": {"refractive_index_at_long_wavelengths": 1.95, "electronic_permittivity": 3.81, "refractive_index_at_589_nm": 2.02, "refractive_index_at_589_nm_by_polarisation": {"at 20° from a": 1.97, "at 19° from c": 2.04, "along b": 2.06}, "birefringence_at_long_wavelengths": 0.076, "birefringence_at_589_nm": 0.094, "abbe_number": 17, "onset_of_direct_absorption_at_1_per_μm_eV": 3.1, "onset_above_band_gap_eV": 0.01, "onset_of_direct_absorption_at_10_per_μm_eV": 4.1, "direct_absorption_at_589_nm_per_μm": 0, "efficiency_of_an_ideal_solar_cell_0.5_μm_thick_by_direct_absorption_percent": 3.3}, "ground_state": {"method": "r²SCAN+U", "program": "dft", "energy_above_hull_meV_per_atom": 7, "magnetic_order": "ferromagnetic", "kind_of_order_is_decided_in_this_method": false}, "notes_on_the_results": {"notes": ["Every transition is moved up by 1.01 eV, which makes the least direct gap 3.10 eV, as in HSE06. That is also its band gap, to within 0.02 eV.", "The transition across r²SCAN+U's least direct gap, at the zone-boundary point k = (0.5, 0.5, 0), is weak: its Kane energy 2|p|²/m is 0.09 eV, as a mean over polarisations. Several states lie at each end, and the Kane energy is summed over those at one end. The first transition at that point whose mean Kane energy is 1 eV or more lies 1.97 eV higher.", "Some polarisation reaches 1 per μm at 3.10 eV, and at 3.55 eV all of them do, a spread of 0.45 eV. The first polarisation lies along b and the last along a, 90° apart.", "Up to 10 eV, the mean ε₂, smoothed by 0.1 eV, has peaks of 0.54 at 3.3 eV, 1.2 at 4.2 eV, 5.7 at 5.7 eV and 3.9 at 7.1 eV.", "Sunlight (AM1.5G) offers 1.4 mA/cm² above the band gap of 3.09 eV, of which a film 500 nm thick on a mirror, with no reflection at its front, absorbs 1.3. With only the radiative loss of a perfect absorber with that gap, a film's efficiency would be 3.3%.", "The remaining notes are on the crystal's structure and ground state.", "The crystal's relaxation moved far from the starting structure.", "The magnetic order is undecided, since the lowest states are too close to rank with confidence."]}, "run_times": {"this_property": ["HSE06 single point with band energies (54 atoms, 12 k-points, bands at 6 k-points, spin-polarised): 93 s on 32 vCPUs (AMD EPYC).", "r²SCAN+U single point with independent-particle optics (54 atoms, 64 k-points, 448 bands, k·p interpolation between the k-points, spin-polarised): 3.9 min on 16 vCPUs (AMD EPYC).", "r²SCAN+U single point with independent-particle optics (54 atoms, 64 k-points, 1 k-point for the optics, 135 empty bands, spin-polarised): 2.7 min on 16 vCPUs (AMD EPYC).", "Together these used 2.6 vCPU-hours."]}}